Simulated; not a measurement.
{"material": "amorphous SiO₂/largely crystalline HfO₂ with an oxide layer of 50% Al and 50% Ce, at 10.9×10¹⁴ cations/cm²", "family": "thinner and thicker dipole layers between amorphous silica and largely crystalline hafnia", "design": {"dopant": "Al", "codopant": "Ce", "share": 50, "cations": 12}, "added_cations_1e14_per_cm2": {"Al": 5.44, "Ce": 5.44}, "method": "Learned potentials made this structure. NEP89 quenched the two films, and PET-MAD relaxed them, and then, with every mass set to 25 u, melted the middle of the stack at 5000 K, held it at 3200 K for 4.5 ps, cooled it to 1400 K in 9 ps and then to 100 K, and relaxed it. r²SCAN at 500 eV (PAW, Γ point, dipole correction) then relaxed it for up to 12 steps, towards 0.12 eV/Å. Atoms tagged 0 stayed where the potentials put them, and those tagged 2 moved as one body. The undoped stacks' and crystalline oxides' values were calculated beforehand in the DFT code, with the same PAW files. A threshold shift is the vacuum step of a blank, which is the same stack with a layer of HfO₂, less this stack's. The blank's layer has as many cations as this one. What HSE06 adds to the blank is taken from a blank with eight. No cell was tested for whether bonds still join the silica to the hafnia.", "check_against_measurements": "At this dose the method failed its check. With La, Al and Y, mean shifts from the blank were 0.37 V off, where predicting no shift gives 0.29, though the three came out in the measured order. From the stack with no layer, which wasn't the check's zero, they were 0.20 V off. The measured values were interpolated or scaled from other doses, and the other elements and quantities are unchecked at this one. Measured with Al alone, in other stacks: +40 mV for each 10¹⁴/cm² (Suarez-Segovia et al., IEEE Electron Device Letters), and +0.12 V for 0.56 nm of its oxide (Zheng et al., IEEE Transactions on Electron Devices, 2022). No measured shift was compared for Ce.", "limits": "There is no silicon channel, gate metal or fixed charge, and the layer was put at the interface by hand. The potentials have no explicit long-range electrostatics. PET-MAD's energies favour large dipoles more than r²SCAN's do, so it probably exaggerates differences between layers. The slab's free faces can set its gap. The melt's height is fixed by an assumed volume for each oxide, which the added thickness mostly repeats.", "note": "This is one small glass. Its step scatters from glass to glass by 0.6 to 1.2 V, depending on the layer, so only the mean of many is a prediction. A state's shares are as the DFT code divides it among the atoms, and another division would give other shares.", "zero_of_the_shifts": "The blank only adds HfO₂ to HfO₂, which should shift nothing, yet its vacuum step lies 0.41 ± 0.05 V from that of the stack with no layer, for an unknown cause. So the zero of these shifts is unsure by about that much, and those from the blank were mostly more negative than the measured ones.", "threshold_shift_of_all_cells_V": {"mean": -0.475, "standard_error": 0.065, "cells": 122, "mean_from_the_stack_with_no_layer": -0.058}, "r2SCAN": {"vacuum_step_hafnia_less_silica_eV": -0.022, "slab_gap_eV": 1.102, "highest_filled_state_shares": {"O": 0.94, "Si": 0.0, "Hf": 0.05, "Al": 0.0, "Ce": 0.01}, "lowest_empty_state_shares": {"O": 0.03, "Si": 0.0, "Hf": 0.0, "Al": 0.0, "Ce": 0.97}, "threshold_shift_V": -0.539, "largest_force_left_eV_per_angstrom": 1.199, "dopants": {"Al": {"effective_coordination_number": 4.16, "oxygen_bond_angstrom": 1.79, "share_of_its_oxygens_on_Si": 0.39, "share_of_its_oxygens_on_Hf": 0.52}, "Ce": {"effective_coordination_number": 4.81, "oxygen_bond_angstrom": 2.235, "share_of_its_oxygens_on_Si": 0.43, "share_of_its_oxygens_on_Hf": 0.43}}, "Si_O_Si_bridges": 39, "oxygens_on_one_Si": 18, "O_O_bonds": 0}, "structure_from_the_learned_potentials": {"cell_angstrom": [10.5, 10.5, 31.0], "elements": "O O Si Si Si O O O Si O O Si O O Si O Si O Si Si O O O O O Si O Si O O O O Si O Si Si O O Si O O O O Si O O O O O O Si O O Si O O O O O O Si O Si O Si Si O O O Si Si O O O O O O O Hf O O Hf O Hf O Hf Hf O Hf O Hf Hf O O Hf O O O Hf O O O O O O Hf O O Hf O O Hf O O Hf O Hf O Hf O Hf Hf Hf O Hf O Hf O O O Hf O O O O O O O O O Hf O O Hf Al Ce O Ce O Al O Al O O O O O O Ce O Al O O O O Al O Ce O O Al Ce Ce O O O O", "tags": "111000111001100110111010000111100000001000100111101011110011111010111000221111211121221112211211222122211221112111112111122122111212121122111112111111111111111111111111111111111", "positions_angstrom": [[5.006, 6.495, 10.259], [9.887, 0.922, 10.538], [0.818, 6.598, 11.359], [5.177, 0.056, 7.186], [10.236, 8.836, 7.572], [8.065, 0.122, 8.886], [6.721, 5.29, 14.496], [1.818, 7.848, 11.532], [0.186, 1.912, 11.504], [1.141, 4.42, 7.966], [4.697, 5.555, 6.006], [1.167, 1.69, 14.227], [2.757, 7.997, 15.111], [2.021, 5.082, 5.601], [1.091, 3.98, 6.4], [1.165, 0.389, 15.256], [5.182, 5.753, 14.442], [6.965, 6.523, 7.149], [9.183, 10.151, 9.945], [4.826, 4.954, 9.786], [1.041, 6.156, 9.808], [5.476, 10.496, 8.749], [8.073, 6.894, 9.525], [4.266, 1.364, 6.787], [8.49, 2.088, 7.157], [3.159, 6.142, 6.132], [2.283, 10.496, 5.816], [2.809, 9.087, 11.707], [5.115, 9.136, 15.51], [4.054, 1.641, 10.504], [5.35, 4.07, 11.005], [9.384, 10.019, 6.776], [2.674, 8.983, 6.33], [4.204, 9.258, 6.907], [2.622, 1.268, 6.8], [8.585, 3.684, 6.813], [8.774, 4.814, 7.993], [2.877, 6.382, 7.719], [2.614, 1.114, 9.943], [6.706, 0.15, 6.58], [2.934, 7.616, 5.448], [1.292, 8.655, 7.161], [2.677, 2.239, 14.006], [8.154, 0.487, 7.307], [1.854, 2.555, 6.221], [8.364, 9.204, 10.972], [3.21, 4.678, 9.651], [4.841, 6.595, 15.791], [7.276, 1.188, 11.905], [9.471, 7.399, 7.38], [8.21, 5.698, 15.063], [7.084, 4.106, 6.222], [4.415, 8.606, 11.477], [5.263, 0.044, 14.68], [1.299, 5.556, 12.502], [4.834, 6.547, 13.042], [10.009, 3.853, 5.966], [5.543, 4.683, 8.369], [2.025, 4.494, 16.028], [9.736, 7.011, 11.533], [8.322, 7.556, 10.976], [6.926, 7.395, 11.806], [4.093, 8.005, 16.048], [2.164, 1.002, 8.359], [5.311, 7.224, 11.665], [2.068, 5.464, 8.782], [4.39, 1.008, 15.704], [2.506, 10.09, 10.475], [4.086, 4.563, 14.397], [8.352, 6.4, 8.012], [6.032, 5.204, 6.896], [10.206, 9.215, 9.153], [9.354, 3.373, 23.908], [1.848, 10.233, 23.289], [10.099, 1.812, 21.817], [4.532, 3.725, 18.244], [10.196, 6.593, 19.894], [2.612, 10.476, 20.258], [3.291, 8.634, 23.738], [2.086, 7.879, 19.604], [9.138, 10.256, 16.578], [8.966, 8.358, 19.724], [9.933, 8.717, 25.552], [5.813, 3.697, 22.586], [1.879, 1.638, 25.214], [3.06, 1.597, 23.551], [9.612, 8.338, 16.296], [4.973, 5.753, 22.672], [0.299, 0.601, 17.377], [4.108, 3.415, 23.704], [8.666, 1.454, 23.703], [0.89, 0.145, 21.377], [8.245, 7.262, 15.315], [6.79, 4.79, 24.448], [5.941, 0.093, 22.63], [6.964, 2.05, 19.306], [9.745, 7.067, 23.667], [7.192, 7.78, 25.479], [5.916, 6.654, 24.527], [7.607, 7.175, 20.526], [9.859, 10.208, 23.412], [1.484, 3.589, 23.414], [1.96, 8.685, 25.368], [6.725, 2.151, 23.422], [0.559, 6.63, 16.683], [0.605, 6.96, 25.128], [1.702, 6.849, 23.429], [2.157, 1.889, 21.738], [5.818, 7.333, 21.507], [2.342, 5.28, 21.438], [1.872, 5.064, 25.437], [3.657, 1.87, 20.152], [0.064, 0.696, 19.464], [8.773, 7.734, 17.954], [8.672, 1.458, 20.145], [3.012, 8.229, 21.82], [8.699, 5.277, 23.669], [8.222, 2.74, 14.341], [0.818, 3.556, 21.372], [9.823, 3.562, 19.827], [1.237, 7.115, 21.281], [3.002, 5.21, 23.728], [0.491, 3.422, 25.108], [2.168, 5.657, 18.408], [8.362, 8.576, 24.074], [9.875, 1.457, 25.396], [3.946, 9.011, 19.538], [10.117, 5.114, 21.998], [8.173, 10.186, 19.256], [7.358, 10.37, 24.072], [3.606, 5.056, 19.692], [9.895, 5.248, 25.449], [7.798, 0.634, 21.707], [5.376, 8.425, 23.29], [7.382, 7.017, 23.031], [10.495, 8.836, 21.156], [3.921, 6.8, 24.789], [4.287, 0.058, 23.976], [6.8, 0.525, 14.898], [5.482, 9.292, 20.975], [8.627, 5.23, 20.306], [4.682, 1.469, 21.86], [4.725, 3.693, 20.788], [0.667, 10.307, 25.002], [7.007, 1.709, 13.583], [5.851, 0.196, 10.887], [5.52, 2.655, 13.389], [6.51, 0.165, 17.736], [9.383, 5.32, 13.948], [6.333, 3.456, 18.403], [5.75, 8.974, 18.304], [1.711, 7.464, 17.908], [9.598, 2.333, 17.189], [2.517, 9.754, 13.109], [0.505, 1.09, 12.864], [1.616, 2.169, 10.734], [2.136, 3.354, 19.712], [7.577, 4.513, 21.886], [3.704, 2.943, 16.123], [7.275, 4.768, 18.999], [1.652, 9.293, 14.525], [0.301, 2.995, 14.621], [1.803, 2.149, 17.258], [9.882, 3.231, 11.888], [8.634, 4.703, 16.288], [8.264, 2.974, 16.165], [0.302, 8.179, 14.5], [1.23, 6.07, 14.67], [3.438, 8.127, 17.535], [6.649, 2.7, 16.817], [9.548, 3.616, 13.547], [0.702, 4.049, 17.709], [3.927, 3.212, 12.382], [0.849, 9.085, 17.421], [5.071, 0.065, 13.083], [4.528, 0.618, 18.838], [4.616, 6.811, 19.964]]}, "structure_after_r2SCAN": {"cell_angstrom": [10.5, 10.5, 31.0], "elements": "O O Si Si Si O O O Si O O Si O O Si O Si O Si Si O O O O O Si O Si O O O O Si O Si Si O O Si O O O O Si O O O O O O Si O O Si O O O O O O Si O Si O Si Si O O O Si Si O O O O O O O Hf O O Hf O Hf O Hf Hf O Hf O Hf Hf O O Hf O O O Hf O O O O O O Hf O O Hf O O Hf O O Hf O Hf O Hf O Hf Hf Hf O Hf O Hf O O O Hf O O O O O O O O O Hf O O Hf Al Ce O Ce O Al O Al O O O O O O Ce O Al O O O O Al O Ce O O Al Ce Ce O O O O", "tags": "111000111001100110111010000111100000001000100111101011110011111010111000221111211121221112211211222122211221112111112111122122111212121122111112111111111111111111111111111111111", "positions_angstrom": [[4.982, 6.584, 10.165], [9.853, 0.832, 10.607], [0.838, 6.646, 11.263], [5.177, 0.056, 7.186], [10.236, 8.836, 7.572], [8.065, 0.122, 8.886], [6.478, 5.316, 14.554], [1.853, 7.898, 11.401], [0.172, 1.819, 11.539], [1.141, 4.42, 7.966], [4.697, 5.555, 6.006], [1.06, 1.681, 14.256], [2.367, 7.943, 14.844], [2.021, 5.082, 5.601], [1.091, 3.98, 6.4], [1.221, 0.386, 15.268], [4.957, 5.841, 14.443], [6.965, 6.523, 7.149], [9.142, 10.103, 9.95], [4.83, 5.001, 9.781], [1.003, 6.209, 9.717], [5.476, 10.496, 8.749], [8.079, 6.862, 9.534], [4.266, 1.364, 6.787], [8.49, 2.088, 7.157], [3.159, 6.142, 6.132], [2.283, 10.496, 5.816], [2.881, 9.1, 11.651], [4.524, 9.297, 15.29], [4.054, 1.805, 10.383], [5.326, 4.186, 11.051], [9.384, 10.019, 6.776], [2.674, 8.983, 6.33], [4.204, 9.258, 6.907], [2.622, 1.268, 6.8], [8.585, 3.684, 6.813], [8.774, 4.814, 7.993], [2.877, 6.382, 7.719], [2.645, 1.163, 9.92], [6.706, 0.15, 6.58], [2.934, 7.616, 5.448], [1.292, 8.655, 7.161], [2.442, 2.434, 13.954], [8.154, 0.487, 7.307], [1.854, 2.555, 6.221], [8.304, 9.151, 10.948], [3.2, 4.715, 9.683], [4.586, 6.831, 15.668], [7.196, 1.191, 11.954], [9.471, 7.399, 7.38], [8.009, 5.732, 14.858], [7.084, 4.106, 6.222], [4.496, 8.633, 11.544], [4.898, 0.208, 14.623], [1.312, 5.599, 12.388], [4.701, 6.453, 12.931], [10.009, 3.853, 5.966], [5.543, 4.683, 8.369], [1.451, 4.77, 15.716], [9.761, 7.044, 11.519], [8.302, 7.513, 10.993], [6.925, 7.279, 11.831], [3.611, 8.11, 15.885], [2.164, 1.002, 8.359], [5.311, 7.194, 11.635], [2.068, 5.464, 8.782], [4.146, 1.279, 15.608], [2.737, 10.125, 10.409], [3.909, 4.616, 14.471], [8.352, 6.4, 8.012], [6.032, 5.204, 6.896], [10.206, 9.215, 9.153], [9.167, 3.856, 23.584], [1.661, 10.717, 22.965], [9.78, 2.307, 21.526], [4.259, 4.609, 17.816], [9.959, 7.031, 19.287], [2.382, 10.892, 19.878], [3.104, 9.117, 23.413], [1.847, 7.881, 19.446], [9.11, 10.559, 15.923], [8.846, 8.919, 19.113], [9.746, 9.201, 25.228], [5.584, 4.191, 22.175], [1.692, 2.122, 24.89], [2.873, 2.081, 23.227], [9.198, 8.582, 15.968], [4.808, 6.234, 22.347], [-0.077, 0.866, 17.155], [3.921, 3.899, 23.379], [8.479, 1.938, 23.379], [0.556, 0.566, 21.145], [8.108, 7.308, 14.891], [6.603, 5.273, 24.124], [5.754, 0.57, 22.277], [6.637, 2.621, 19.189], [9.558, 7.551, 23.342], [7.005, 8.264, 25.155], [5.729, 7.137, 24.203], [7.521, 7.77, 20.188], [9.672, 10.692, 23.088], [1.297, 4.073, 23.09], [1.773, 9.169, 25.043], [6.58, 2.647, 22.934], [0.046, 6.987, 16.462], [0.418, 7.443, 24.803], [1.515, 7.333, 23.105], [1.828, 2.3, 21.471], [5.725, 7.833, 21.188], [2.102, 5.683, 21.186], [1.684, 5.548, 25.113], [3.3, 2.342, 19.906], [-0.225, 1.04, 19.278], [8.009, 8.275, 17.494], [8.398, 1.942, 19.786], [2.77, 8.709, 21.508], [8.512, 5.761, 23.344], [7.958, 2.754, 14.351], [0.566, 4.012, 21.087], [9.556, 4.05, 19.547], [0.814, 7.455, 21.113], [2.816, 5.694, 23.404], [0.304, 3.905, 24.784], [1.682, 5.86, 18.078], [8.174, 9.06, 23.75], [9.688, 1.94, 25.071], [3.465, 9.179, 19.476], [9.94, 5.723, 21.598], [7.891, 10.72, 18.754], [7.172, 10.854, 23.747], [3.256, 5.63, 19.37], [9.708, 5.731, 25.124], [7.592, 0.924, 21.303], [5.189, 8.909, 22.966], [7.211, 7.505, 22.715], [10.291, 9.21, 20.842], [3.734, 7.284, 24.465], [4.1, 0.541, 23.651], [6.467, 0.57, 14.959], [5.215, 9.739, 20.664], [8.332, 5.789, 19.902], [4.437, 1.965, 21.55], [4.434, 4.195, 20.366], [0.48, 10.79, 24.677], [6.766, 1.698, 13.589], [5.752, 0.325, 10.87], [5.419, 2.826, 13.345], [6.006, 0.757, 17.548], [9.102, 5.203, 13.73], [5.921, 3.975, 18.257], [4.851, 9.766, 18.08], [1.067, 7.61, 17.85], [9.054, 2.441, 17.274], [2.51, 9.803, 13.01], [0.493, 0.982, 12.891], [1.587, 2.099, 10.758], [1.847, 3.758, 19.451], [7.359, 5.068, 21.53], [3.396, 3.186, 16.216], [6.987, 5.283, 18.644], [1.437, 9.388, 14.282], [-0.018, 2.76, 14.711], [1.358, 2.406, 17.081], [9.874, 3.13, 11.941], [8.55, 4.832, 16.137], [7.921, 3.168, 16.108], [-0.016, 8.462, 14.204], [0.729, 6.303, 14.446], [2.839, 8.3, 17.294], [6.265, 3.101, 16.685], [9.36, 3.466, 13.556], [0.246, 4.33, 17.468], [3.812, 3.363, 12.389], [0.05, 9.259, 17.688], [4.895, 0.323, 13.014], [4.197, 1.966, 18.251], [4.446, 7.236, 19.716]]}, "run_times": ["melt and quench of 2 cells with the learned potential PET-MAD, 64 runs (177 atoms): 2,208 to 4,843 s each on 4 vCPUs (AMD EPYC, Intel Xeon).", "r²SCAN relaxation, 127 runs (177 atoms): 506 to 12,526 s each on 16 vCPUs (AMD EPYC, Intel Xeon).", "HSE06 single point, 4 runs (177 atoms): 598 to 713 s each on 16 vCPUs (AMD EPYC).", "r²SCAN relaxation, with no result as it passed its time limit: 21,604 s on 16 vCPUs (AMD EPYC)."]}